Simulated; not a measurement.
{"formula": "Na5Ni2(CO3)2(PO4)2", "space_group": "Pm", "property": "Bader charges", "method": {"name": "r²SCAN+U (U = 2.4 eV on Ni), with Bader's analysis of the density", "program": "our DFT code", "known_error": "In our tests on over 100 crystals, our DFT code's and VASP's mean charges of an element differed by 0.01 e in the median, and by about 0.3 e at most, in perchlorates, where our DFT code's match a calculation with all the electrons."}, "notes": ["Sites are numbered by element in the order of the structure's list, and are given only where an element's atoms differ by 0.05 e or more.", "A Bader charge is not an oxidation state: in a salt it's usually smaller, and in an alloy it also counts how the atoms share the space.", "Our own script averages the atoms' charges, and gives any maximum of the density on a bond between two like atoms of a non-metal or metalloid to those atoms.", "The remaining notes are on the crystal's structure and ground state.", "In our tests on oxides of divalent Mn or Ni, the gap in r²SCAN with a U was mostly too narrow, by up to 1.8 eV.", "r²SCAN+U can choose the wrong magnetic order, or give one to a crystal that really has none."], "structure": {"cell": {"a": 5.043, "b": 6.611, "c": 8.783, "beta": 90.99}, "sites": [["Na", "1a", 0, 0, 0], ["Na", "2c", 0.0138, 0.2578, 0.6652], ["Na", "2c", 0.5216, 0.239, 0.1859], ["Ni", "1a", 0.5498, 0, 0.5705], ["Ni", "1b", 0.9854, 0.5, 0.2701], ["C", "1a", 0.494, 0, 0.8554], ["C", "1b", 0.05, 0.5, 1.0001], ["P", "1a", 0.0622, 0, 0.3379], ["P", "1b", 0.4812, 0.5, 0.5026], ["O", "1a", 0.2844, 0, 0.77], ["O", "1a", 0.3661, 0, 0.3638], ["O", "1a", 0.4791, 0, 1.0007], ["O", "1a", 0.721, 0, 0.7901], ["O", "1a", 0.9262, 0, 0.4916], ["O", "1b", 0.0713, 0.5, 0.8601], ["O", "1b", 0.1742, 0.5, 0.4635], ["O", "1b", 0.2463, 0.5, 0.0976], ["O", "1b", 0.6243, 0.5, 0.348], ["O", "1b", 0.8226, 0.5, 0.0685], ["O", "2c", 0.547, 0.3106, 0.5946], ["O", "2c", 0.984, 0.1856, 0.2389]], "relaxed_in": "r²SCAN+U (U = 2.4 eV on Ni)", "starting_structure": "a calculated one from the Alexandria database"}, "values": {"mean_charges_e": {"Na": 0.89, "Ni": 1.44, "C": 2.38, "P": 3.87, "O": -1.42}, "charges_of_unlike_sites_e": {"Ni1": 1.4, "Ni2": 1.48, "O1": -1.33, "O2": -1.55, "O3": -1.38, "O4": -1.31, "O5": -1.56, "O6": -1.27, "O7": -1.46, "O8": -1.18, "O9": -1.49, "O10": -1.12, "O11": -1.54, "O12": -1.55}, "mean_basin_volumes_Å3": {"Na": 8.3, "Ni": 8.8, "C": 3.4, "P": 2.8, "O": 15.5}}, "ground_state": {"method": "r²SCAN+U", "program": "our DFT code", "energy_above_hull_meV_per_atom": 21, "magnetic_order": "antiferromagnetic"}, "run_times": {"this_property": ["Our DFT code, r²SCAN+U single point with Bader charges (50 atoms, 160 k-points, spin-polarised): 8.6 min on 16 vCPUs (AMD EPYC)."]}}